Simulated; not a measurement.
{"formula": "Sr3La3Au4", "space_group": "Amm2", "property": "plasma frequency and Fermi velocity", "method": {"name": "r²SCAN", "program": "The DFT code and BoltzTraP2 26.3.1", "known_error": "In our tests on 28 metals, its plasma frequencies missed the measured ones by 13% in the median and were mostly too high, most of all in the magnets Fe and FeSn, at 1.7 and 2.6 times the measured."}, "notes": ["BoltzTraP2 interpolated the bands from 301 irreducible k-points. The sums over the Fermi surface are at 300 K, without spin–orbit coupling. The plasma frequency is Drude's, unscreened. All electrons are taken to have one mean free path λ, which isn't calculated. Correlations that make electrons heavier are left out."], "values": {"plasma_frequency_eV": 1.89, "rms_fermi_velocity_1e5_m_per_s": 2.49, "resistivity_times_mean_free_path_1e-16_ohm_m2": 37.1, "lowest_plasma_frequency_eV": 1.56, "highest_plasma_frequency_eV": 2.28, "resistivity_times_mean_free_path_along_best_axis_1e-16_ohm_m2": 27.1, "resistivity_times_mean_free_path_along_worst_axis_1e-16_ohm_m2": 52.5}, "structure": {"cell": {"a": 4.2, "b": 11.939, "c": 12.302}, "sites": [["Sr", "2a", 0, 0, 0], ["Sr", "4e", 0.5, 0.2486, 0.4094], ["La", "2a", 0, 0, 0.3055], ["La", "4d", 0, 0.154, 0.6592], ["Au", "2b", 0.5, 0, 0.522], ["Au", "2b", 0.5, 0, 0.7847], ["Au", "4e", 0.5, 0.1421, 0.1639]], "relaxed_in": "r²SCAN", "starting_structure": "a calculated one from the Alexandria database"}, "ground_state": {"method": "r²SCAN", "program": "dft", "energy_above_hull_meV_per_atom": 54, "magnetic_order": "none"}, "notes_on_the_results": {"notes": ["The plasma frequency is 2.28 eV along a, 1.76 along c and 1.56 along b, with a root mean square of 1.89. On their own k-mesh, these sums have 0.68 states per eV and atom at the Fermi level.", "The resistivity times λ is 27.1 × 10⁻¹⁶ Ω m² along a, 40.1 along c and 52.5 along b, with a harmonic mean of 37.1."]}, "run_times": {"this_property": ["r²SCAN single point with band energies, 5 runs (10 atoms, 168 k-points): from 26 s (bands at 126 k-points) to 95 s (bands at 320 k-points) on 16 vCPUs (Intel Xeon), summing to 3.8 min.", "BoltzTraP2, band interpolation and Boltzmann transport, 3 runs (10 atoms): from 3 s (9 bands, 52 irreducible k-points) to 3 s (10 bands, 301 irreducible k-points) on 4 vCPUs (AMD EPYC), summing to 9 s.", "Together these used 61 vCPU-minutes."]}}